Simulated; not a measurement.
{"formula": "Si", "space_group": "P222_1", "property": "band gap", "method": {"name": "HSE06, without phonons or spin–orbit coupling, but for the values that name the coupling", "program": "dft", "known_error": "In our tests on 150 semiconductors to which it gave 1 to 4 eV, HSE06 missed the measured gap by 0.3 eV on average, and was up to about 1 eV too narrow in ionic ones."}, "notes": ["Coordinates of k are in the reciprocal axes of the conventional cell."], "values": {"band_gap_eV": 1.44, "gap_type": "indirect", "valence_top_at": "Γ", "conduction_bottom_at": "zone-boundary point k = (0.5, 0, 0)", "least_direct_gap_eV": 1.73, "least_direct_gap_at": "Γ", "band_gap_with_spin_orbit_eV": 1.44}, "measured": ["Measured on Si (cubic, Fd-3m): band gap 1.12 eV (298 K).", "Measured on Si (Fd-3m): band gap 1.1 eV (bulk).", "Measured on Si (crystalline, Fd-3m): band gap 1.1 eV.", "Measured on Si (diamond, Fd-3m): smallest direct gap 3.4 eV (approximate).", "Measured on Si (Fd-3m): smallest direct gap 3.4 eV (298 K, at Γ).", "Measured on Si (Fd-3m): smallest direct gap 3.37 eV (298 K)."], "structure": {"cell": {"a": 5.422, "b": 12.954, "c": 5.316}, "sites": [["Si", "2a", 0.2366, 0, 0], ["Si", "2c", 0, 0.312, 0.25], ["Si", "2c", 0, 0.8871, 0.25], ["Si", "2d", 0.5, 0.0986, 0.25], ["Si", "2d", 0.5, 0.6746, 0.25], ["Si", "4e", 0.1555, 0.4152, 0.9187], ["Si", "4e", 0.2687, 0.2118, 0.4929]], "relaxed_in": "r²SCAN", "starting_structure": "a calculated one from the Open Quantum Materials Database"}, "ground_state": {"method": "r²SCAN", "program": "dft", "energy_above_hull_meV_per_atom": 60, "band_gap_eV": 1.04, "magnetic_order": "none"}, "notes_on_the_results": {"notes": ["Spin–orbit coupling doesn't change the gap in r²SCAN on this structure, and so is taken not to change HSE06's.", "The remaining notes are on the crystal's structure and ground state.", "The crystal lies 60 meV per atom above another structure of this formula, a measured one (COD 4104917) in space group Fd-3m."]}, "run_times": {"this_property": ["HSE06 single point with band energies (18 atoms, 75 k-points, bands at 6 k-points): 22 s on 32 vCPUs (AMD EPYC).", "r²SCAN+SOC single point with band energies (18 atoms, 36 k-points, with a search for the band edges over many further k-points): 40 s on 16 vCPUs (AMD EPYC).", "Together these used 22 vCPU-minutes.", "Of these, the runs added for a study of the band edges with spin–orbit coupling (methods run: r²SCAN+SOC) used 11 vCPU-minutes.", "A calculation may also rest on runs that weren't added for it."]}}